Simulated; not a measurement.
{"formula": "LaPuNBr3", "space_group": "C2/m", "property": "orbital make-up of the electronic states", "method": {"name": "r²SCAN+rVV10, with Löwdin's projections of the states", "program": "our DFT code", "known_error": "In our tests on 61 crystals, our DFT code and VASP agreed within 0.05 eV on a centre and 1 point on a share nine times in ten, but another choice of orbitals often changes a share by 10 to 60% of itself, and typically moves a centre by 0.1 eV, or by 0.3 for an early metal's d and 0.7 for a metal's p."}, "notes": ["Our DFT code projects the states on free atoms' orbitals, made orthogonal by Löwdin's method, and our own script averages over energy, so counts and shares are approximate.", "A shell's centre is the mean energy of the middle 80% of its filled states, over all its element's atoms, and its marks are the means around their 10% and 90% points. Its count includes its share of the bonds, so a formally empty shell has one too.", "What a shell has below the lowest energy that is counted, as in the 2s bands of N, O and F, is left out, so its count can be short.", "Energies are from the valence-band top, and states are counted down to −12 eV. A shell may have gaps between its marks, so its centre is a mean and needn't be a level. Weight in a distant band can pull a mark far out, and the centre too.", "In reality the 5f states of Pu are much changed by spin–orbit coupling and by correlation, which are left out, so their figures are only a rough guide.", "The shares of the highest filled and the lowest empty state are means over any states that are degenerate with them. Those within 0.3 eV can differ, since a flatter band nearby can outweigh that state.", "The rest of the states lies in shells that aren't named, such as most elements' outer s, or in no orbital, as between the atoms. Most metals' empty p shells aren't projected on, so their neighbours' counts and shares take in part of that weight.", "The d shells of La and Pu are wide enough to take in part of the neighbours' states, so their weight in the filled states can be too high.", "The f shell of La is empty in the free atom, so its count is mixed in from other states, and its weight in the filled states depends much on the projection.", "These states are calculated without spin–orbit coupling, which would split Br 4p.", "The remaining notes are on the crystal's structure and ground state.", "A partly filled 5f shell has several states in r²SCAN, and a calculation can end in one that is up to 0.1 eV per atom above the lowest, with another gap and another ranking of the magnetic orders.", "r²SCAN puts the filled 5f levels of plutonium too high and the empty ones too low, so the real gap may be much wider than r²SCAN's, as it was by 1.5 to 2 eV in our tests of three dioxides.", "With spin–orbit coupling a gap in r²SCAN+rVV10 is usually too narrow, so it needn't be nearer the real one than the gap without.", "r²SCAN+rVV10 can choose the wrong magnetic order, or give one to a crystal that really has none."], "caution": "The crystal's structure or ground state is in some doubt; see the notes after the results.", "structure": {"cell": {"a": 16.71, "b": 4.079, "c": 11.07, "beta": 118.68}, "sites": [["La", "4i", 0.1325, 0, 0.2874], ["Pu", "4i", 0.4157, 0, 0.047], ["N", "4i", 0.4311, 0, 0.8536], ["Br", "4i", 0.0567, 0, 0.7394], ["Br", "4i", 0.2271, 0, 0.1134], ["Br", "4i", 0.3423, 0, 0.4842]], "relaxed_in": "r²SCAN+rVV10", "starting_structure": "a calculated one from the Open Quantum Materials Database"}, "values": {"filled_shells": {"La 5d": {"electrons_per_atom": 1.4, "centre_eV": -3.56, "lower_mark_eV": -4.8, "upper_mark_eV": -2.0}, "La 4f": {"electrons_per_atom": 0.2, "centre_eV": -2.72, "lower_mark_eV": -4.1, "upper_mark_eV": -1.3}, "Pu 6d": {"electrons_per_atom": 1.5, "centre_eV": -3.56, "lower_mark_eV": -5.1, "upper_mark_eV": -1.5}, "Pu 5f": {"electrons_per_atom": 5.2, "centre_eV": -0.85, "lower_mark_eV": -2.6, "upper_mark_eV": -0.1}, "N 2p": {"electrons_per_atom": 3.9, "centre_eV": -2.63, "lower_mark_eV": -3.7, "upper_mark_eV": -1.9}, "Br 4p": {"electrons_per_atom": 5.2, "centre_eV": -3.86, "lower_mark_eV": -5.0, "upper_mark_eV": -2.8}}, "shares_within_0.3_eV_of_the_valence_band_top_percent": {"Pu 5f": 90, "Pu 6d": 3, "Br 4p": 2, "La 5d": 2, "N 2p": 1, "the rest": 1}, "shares_within_0.3_eV_of_the_conduction_band_bottom_percent": {"Pu 5f": 92, "Pu 6d": 3, "La 5d": 2, "Br 4p": 2, "La 4f": 1, "the rest": 1}, "shares_of_the_highest_filled_state_percent": {"Pu 5f": 96, "Br 4p": 2, "Pu 6d": 1, "the rest": 1}, "shares_of_the_lowest_empty_state_percent": {"Pu 5f": 92, "La 5d": 3, "Pu 6d": 2, "Br 4p": 1, "La 4f": 1, "the rest": 1}}, "ground_state": {"method": "r²SCAN+rVV10", "program": "our DFT code", "energy_above_hull_meV_per_atom": 16, "magnetic_order": "antiferromagnetic"}, "notes_on_the_results": {"notes": ["The remaining notes are on the crystal's structure and ground state.", "The crystal's strongest bonds, judged by their lengths, formed layers before its relaxation, and now form a three-dimensional network.", "The ground state's moments on plutonium are the spins alone, without the orbital moments that spin–orbit coupling brings. The real moments on plutonium, and their order, may be quite different, or they may vanish."]}, "run_times": {"this_property": ["Our DFT code, r²SCAN+rVV10 single point with density of states (24 atoms, 48 k-points, 294-point k-mesh for the density of states, spin-polarised): 27 min on 16 vCPUs (Intel Xeon)."]}}